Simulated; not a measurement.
{"formula": "C11H17NO2", "space_group": "P2_1", "property": "band gap under pressure", "method": {"name": "r²SCAN+rVV10, from cells of slightly less and more volume with the shape and atoms relaxed, at 0 K", "program": "dft", "known_error": "In our tests of r²SCAN on nine mostly stiff crystals without moments, the gap's dE/d ln V was on average 1.0 eV from the measured one and its dE/dP 7 meV per GPa, though a soft crystal's error per GPa can be many times that."}, "notes": ["Its molecules, chains or layers are only weakly bound to one another, so the modulus, and any slope per GPa, is rough.", "The remaining notes are on the crystal's structure and ground state.", "In a crystal of molecules, the gap in r²SCAN+rVV10 was typically 35 to 45% narrower than by G₀W₀ in our tests."], "values": {"gap_slope_with_pressure_meV_per_GPa": -94.5, "gap_slope_with_log_volume_eV": 1.43, "least_direct_gap_slope_with_log_volume_eV": 1.51, "hydrostatic_bulk_modulus_GPa": 15.1}, "structure": {"cell": {"a": 7.904, "b": 5.297, "c": 12.009, "beta": 94.8}, "sites": [["C", "2a", -0.0035, 0, 0.3888], ["C", "2a", 0.1088, 0.868, 0.3097], ["C", "2a", 0.1376, 0.6731, 0.957], ["C", "2a", 0.1867, 0.4171, 0.6313], ["C", "2a", 0.173, 0.8694, 0.8854], ["C", "2a", 0.2108, 0.6694, 0.0663], ["C", "2a", 0.2824, 0.0615, 0.9246], ["C", "2a", 0.2816, 0.9988, 0.306], ["C", "2a", 0.3192, 0.8627, 0.1066], ["C", "2a", 0.3546, 0.0582, 0.0342], ["C", "2a", 0.3941, 0.8664, 0.2257], ["H", "2a", 0.0042, 0.2045, 0.3769], ["H", "2a", 0.0434, 0.9595, 0.4754], ["H", "2a", 0.0458, 0.8737, 0.225], ["H", "2a", 0.0512, 0.5226, 0.9292], ["H", "2a", 0.1131, 0.8763, 0.8007], ["H", "2a", 0.1782, 0.586, 0.4113], ["H", "2a", 0.1948, 0.2099, 0.6321], ["H", "2a", 0.182, 0.5159, 0.1214], ["H", "2a", 0.2376, 0.4854, 0.7134], ["H", "2a", 0.2568, 0.1917, 0.276], ["H", "2a", 0.311, 0.2161, 0.8702], ["H", "2a", 0.3344, 0.1742, 0.4577], ["H", "2a", 0.3485, 0.8678, 0.4656], ["H", "2a", 0.4095, 0.516, 0.5699], ["H", "2a", 0.4207, 0.6741, 0.2559], ["H", "2a", 0.4404, 0.2088, 0.0634], ["H", "2a", 0.4859, 0.4694, 0.77], ["O", "2a", 0.1268, 0.6059, 0.3349], ["O", "2a", 0.2832, 0.5182, 0.5463], ["N", "2a", 0.3754, 0.019, 0.4176]], "relaxed_in": "r²SCAN+rVV10", "starting_structure": "a measured one from the Crystallography Open Database"}, "ground_state": {"method": "r²SCAN+rVV10", "program": "dft", "energy_above_hull_meV_per_atom": 129, "band_gap_eV": 4.4, "magnetic_order": "none"}, "notes_on_the_results": {"notes": ["With 2% less and more volume (steps of 0.02 in ln V), and the shape and atoms relaxed, the pressure changes by +0.33 and −0.28 GPa, which is a bulk modulus of 15.1 GPa. Each 1% of volume changes a by 0.16%, b by 0.55% and c by 0.28%, and the angles too.", "The r²SCAN+rVV10 gap changes by −29 meV when squeezed and by +28 meV when stretched, so dE/d ln V is 1.43 eV and dE/dP is −94.5 meV per GPa.", "The least direct gap changes by −31 meV when squeezed and by +30 meV when stretched, so its dE/d ln V is 1.51 eV and its dE/dP is −99.8 meV per GPa."]}, "run_times": {"this_property": ["r²SCAN+rVV10 relaxation in a fixed cell, 7 runs (62 atoms, 80 k-points): from 26 s (4 steps) to 62 s (5 steps) on 16 vCPUs, summing to 5.4 min.", "r²SCAN+rVV10 single point with band energies, 3 runs (62 atoms, 24 k-points, bands at 34 k-points): 17 to 22 s each on 16 vCPUs, summing to 58 s.", "Together these used 1.7 vCPU-hours."]}}